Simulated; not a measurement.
{"formula": "BiInS", "space_group": "Pnma", "property": "Bader charges", "method": {"name": "r²SCAN+rVV10, with Bader's analysis of the density", "program": "our DFT code", "known_error": "In our tests on over 100 crystals, our DFT code's and VASP's mean charges of an element differed by 0.01 e in the median, and by about 0.3 e at most, in perchlorates, where our DFT code's match a calculation with all the electrons."}, "notes": ["A Bader charge is not an oxidation state: in a salt it's usually smaller, and in an alloy it also counts how the atoms share the space.", "Our own script averages the atoms' charges, and gives any maximum of the density on a bond between two like atoms of a non-metal or metalloid to those atoms.", "The values leave out spin–orbit coupling.", "The remaining notes are on the crystal's structure and ground state.", "The ground state's two gaps alone don't show whether spin–orbit coupling has inverted the bands.", "Without spin–orbit coupling, the gap in r²SCAN+rVV10 of a compound of Pb, Bi or Po can be far wider than the real one, as it is in PbTe and Bi₂Te₃.", "With spin–orbit coupling a gap in r²SCAN+rVV10 is usually too narrow, unless the bands are inverted, so it needn't be nearer the real one than the gap without."], "caution": "The crystal's structure or ground state is in some doubt; see the notes after the results.", "structure": {"cell": {"a": 17.024, "b": 4.121, "c": 4.923}, "sites": [["Bi", "4c", 0.0358, 0.25, 0.1834], ["In", "4c", 0.1755, 0.25, 0.856], ["S", "4c", 0.314, 0.25, 0.043]], "relaxed_in": "r²SCAN+rVV10", "starting_structure": "a guess, made by putting other elements into another crystal's structure, and relaxing or resizing it with learned potentials"}, "values": {"mean_charges_e": {"Bi": 0.03, "In": 0.96, "S": -0.99}, "mean_basin_volumes_Å3": {"Bi": 35.3, "In": 21.9, "S": 29.2}}, "ground_state": {"method": "r²SCAN+rVV10", "program": "our DFT code", "energy_above_hull_meV_per_atom": 0, "magnetic_order": "none"}, "notes_on_the_results": {"notes": ["The remaining notes are on the crystal's structure and ground state.", "Learned potentials relaxed some other structures of this formula and put them higher, and DFT didn't calculate them, so one may still be lower."]}, "run_times": {"this_property": ["Our DFT code, r²SCAN+rVV10 single point with Bader charges (12 atoms, 120 k-points): 35 s on 4 vCPUs (AMD EPYC)."]}}